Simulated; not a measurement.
{"formula": "Cs2KIrF6", "space_group": "Fm-3m", "property": "band gap", "method": {"name": "HSE06, without phonons or spin–orbit coupling, but for the values that name the coupling", "program": "dft", "known_error": "We have no test on such crystals, and in our tests on nine compounds of Pd, Pt or Ir without moments, none an oxide, fluoride or chloride, HSE06 missed the measured gap by 0.3 eV on average, either way."}, "notes": ["If this gap lies between the filled and the empty d levels of Ir, excitations within that shell can absorb light far below it.", "The change that spin–orbit coupling makes to the gap is from HSE06 made self-consistent with it."], "structure": {"cell": {"a": 9.1}, "sites": [["Cs", "8c", 0.25, 0.25, 0.25], ["K", "4a", 0, 0, 0], ["Ir", "4b", 0.5, 0.5, 0.5], ["F", "24e", 0.2782, 0, 0]], "relaxed_in": "r²SCAN", "starting_structure": "a calculated one from the Alexandria database"}, "values": {"band_gap_eV": 4.7, "gap_type": "direct", "valence_top_at": "X", "conduction_bottom_at": "X", "least_direct_gap_eV": 4.7, "band_gap_with_spin_orbit_eV": 4.38, "least_direct_gap_with_spin_orbit_eV": 4.38}, "ground_state": {"method": "r²SCAN", "program": "dft", "energy_above_hull_meV_per_atom": 0, "band_gap_eV": 3.07, "band_gap_with_spin_orbit_eV": 2.75, "magnetic_order": "none"}, "run_times": {"this_property": ["HSE06 single point with band energies, 2 runs (10 atoms, 3×3×3 k-mesh): 6 s (bands at 1 k-point) and 9 s (bands at 4 k-points) on 16 vCPUs (Intel Xeon).", "HSE06+SOC single point with band energies (10 atoms, 3×3×3 k-mesh, bands at 1 k-point): 32 s on 16 vCPUs (AMD EPYC).", "Together these used 13 vCPU-minutes."]}}